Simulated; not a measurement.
{"formula": "Ag3Sc3HfTe8", "space_group": "R-3m", "property": "band gap", "method": {"name": "HSE06, without phonons or spin–orbit coupling, but for the values that name the coupling", "program": "dft", "known_error": "In our tests on nine compounds of Cu with an early transition metal, HSE06 was usually too wide, by 0.3 eV on average, and in two such oxides of Ag it was within 0.25."}, "notes": ["The change that spin–orbit coupling makes to the gap is from HSE06 made self-consistent with it.", "Coordinates of k are in the reciprocal axes of the conventional cell.", "The remaining notes are on the crystal's structure and ground state.", "The ground state's two gaps alone don't show whether spin–orbit coupling has inverted the bands."], "values": {"band_gap_eV": 0.74, "gap_type": "indirect", "valence_top_at": "zone-boundary point k = (0, 0, 1.5)", "conduction_bottom_at": "Γ", "least_direct_gap_eV": 0.97, "least_direct_gap_at": "zone-boundary point k = (0, 0, 1.5)", "band_gap_with_spin_orbit_eV": 0.42, "least_direct_gap_with_spin_orbit_eV": 0.65}, "structure": {"cell": {"a": 8.287, "c": 21.078}, "sites": [["Ag", "9d", 0.5, 0, 0.5], ["Sc", "9e", 0.5, 0, 0], ["Hf", "3a", 0, 0, 0], ["Te", "6c", 0, 0, 0.2527], ["Te", "18h", 0.1657, 0.8343, 0.0799]], "relaxed_in": "r²SCAN+rVV10", "starting_structure": "a calculated one from the Alexandria database"}, "ground_state": {"method": "r²SCAN+rVV10", "program": "dft", "energy_above_hull_meV_per_atom": 61, "band_gap_eV": 0.33, "band_gap_with_spin_orbit_eV": 0.06, "magnetic_order": "none"}, "run_times": {"this_property": ["HSE06 single point with band energies, 3 runs (15 atoms): from 37 s (16 k-points, bands at 3 k-points) to 80 s (50 k-points, bands at 3 k-points) on 16 vCPUs (AMD EPYC), summing to 2.8 min.", "HSE06 single point, 3 runs (15 atoms): from 16 s (16 k-points) to 36 s (50 k-points) on 16 vCPUs (AMD EPYC), summing to 72 s.", "HSE06+SOC single point with band energies, 2 runs (15 atoms, 25 k-points): 3.6 min (bands at 1 k-point) and 7.0 min (bands at 3 k-points) on 16 vCPUs (AMD EPYC).", "Together these used 3.9 vCPU-hours."]}}